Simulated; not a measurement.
{"formula": "Ni2(O3)(SO4)", "space_group": "Pmn2_1", "property": "infrared spectrum", "method": {"name": "r²SCAN+U (U = 2.4 eV on Ni), from the harmonic vibrations at Γ and the Born charges, with those charges from Berry phases, and with the electronic permittivity in HSE06", "program": "dft", "known_error": "In our tests of r²SCAN on 200 measured infrared and Raman lines of 41 crystals, half of the frequencies were within 1.6% and nine in ten within 7%, soft ones worst, but no intensity was compared with a measurement; none of those tests was on a magnet."}, "notes": ["In our tests HSE06's electronic permittivity was 5% below the measured one in MnO, and 7 to 25% below PBEsol+U's in four oxides.", "By symmetry, the optical modes are 13A2, seen in Raman spectra alone; and 16A1 + 12B1 + 16B2, seen in both Raman and infrared spectra.", "Only a few kinds of bond are examined in naming a mode's motion, so it may also stretch others.", "The magnetic order has less symmetry than the atoms, and the modes are averaged over its domains, so any splitting that it causes is left out.", "The lines are at their harmonic, transverse frequencies. Stability away from Γ wasn't calculated. Intensities are areas, averaged over directions and for a mole of the formula as it's written. A relative one has the largest as 100, and is null where symmetry forbids the line. Brackets give the direction of the field that is absorbed. Only the main shares of the kinetic energy are given.", "The remaining notes are on the crystal's structure and ground state.", "In our tests on oxides of divalent Mn or Ni, the gap in r²SCAN with a U was mostly too narrow, by up to 1.8 eV.", "r²SCAN+U can choose the wrong magnetic order, or give one to a crystal that really has none."], "structure": {"cell": {"a": 8.008, "b": 6.266, "c": 4.122}, "sites": [["Ni", "4b", 0.1944, 0.1721, 0], ["S", "2a", 0, 0.5928, 0.1722], ["O", "2a", 0, 0.0022, 0.4001], ["O", "2a", 0, 0.3707, 1.0143], ["O", "2a", 0, 0.7576, 0.9254], ["O", "4b", 0.1526, 0.596, 0.3716], ["O", "4b", 0.1546, 0.1009, 0.5102]], "relaxed_in": "r²SCAN+U (U = 2.4 eV on Ni)", "starting_structure": "a calculated one from the Open Quantum Materials Database"}, "values": {"infrared_active_lines": 44, "strongest_line_cm-1": 1131, "its_intensity_km_per_mol": 1106, "total_intensity_km_per_mol": 5030, "highest_polar_longitudinal_frequency_cm-1": 1224, "lines": [{"frequency_cm-1": 57, "symmetry": "A2", "relative_intensity": null, "raman_active": true, "kinetic_energy": "Ni 70%, O 29%"}, {"frequency_cm-1": 101, "symmetry": "B1 (∥ a)", "relative_intensity": 3, "raman_active": true, "kinetic_energy": "O 51%, Ni 44%"}, {"frequency_cm-1": 125, "symmetry": "A2", "relative_intensity": null, "raman_active": true, "kinetic_energy": "O 67%, Ni 28%"}, {"frequency_cm-1": 131, "symmetry": "B2 (∥ b)", "relative_intensity": 0, "raman_active": true, "kinetic_energy": "O 58%, S 22%, Ni 20%", "motion": "shifts SO₄ groups"}, {"frequency_cm-1": 134, "symmetry": "A1 (∥ c)", "relative_intensity": 6, "raman_active": true, "kinetic_energy": "O 45%, Ni 37%, S 19%"}, {"frequency_cm-1": 144, "symmetry": "A2", "relative_intensity": null, "raman_active": true, "kinetic_energy": "Ni 67%, O 20%"}, {"frequency_cm-1": 147, "symmetry": "A1 (∥ c)", "relative_intensity": 0, "raman_active": true, "kinetic_energy": "Ni 47%, O 38%, S 15%"}, {"frequency_cm-1": 153, "symmetry": "B1 (∥ a)", "relative_intensity": 0, "raman_active": true, "kinetic_energy": "Ni 88%"}, {"frequency_cm-1": 162, "symmetry": "B2 (∥ b)", "relative_intensity": 0, "raman_active": true, "kinetic_energy": "Ni 76%, O 16%"}, {"frequency_cm-1": 172, "symmetry": "B1 (∥ a)", "relative_intensity": 3, "raman_active": true, "kinetic_energy": "Ni 55%, O 39%"}, {"frequency_cm-1": 182, "symmetry": "A2", "relative_intensity": null, "raman_active": true, "kinetic_energy": "Ni 61%, O 37%"}, {"frequency_cm-1": 194, "symmetry": "A1 (∥ c)", "relative_intensity": 0, "raman_active": true, "kinetic_energy": "O 55%, Ni 43%"}, {"frequency_cm-1": 208, "symmetry": "A2", "relative_intensity": null, "raman_active": true, "kinetic_energy": "O 94%"}, {"frequency_cm-1": 221, "symmetry": "B2 (∥ b)", "relative_intensity": 3, "raman_active": true, "kinetic_energy": "O 56%, Ni 44%"}, {"frequency_cm-1": 230, "symmetry": "A1 (∥ c)", "relative_intensity": 0, "raman_active": true, "kinetic_energy": "O 59%, Ni 39%"}, {"frequency_cm-1": 230, "symmetry": "B1 (∥ a)", "relative_intensity": 2, "raman_active": true, "kinetic_energy": "O 88%", "motion": "turns SO₄ groups"}, {"frequency_cm-1": 236, "symmetry": "A2", "relative_intensity": null, "raman_active": true, "kinetic_energy": "O 68%, Ni 29%"}, {"frequency_cm-1": 241, "symmetry": "A1 (∥ c)", "relative_intensity": 9, "raman_active": true, "kinetic_energy": "O 88%", "motion": "shifts O₃ groups"}, {"frequency_cm-1": 243, "symmetry": "B1 (∥ a)", "relative_intensity": 5, "raman_active": true, "kinetic_energy": "O 85%", "motion": "shifts O₃ groups"}, {"frequency_cm-1": 253, "symmetry": "B2 (∥ b)", "relative_intensity": 2, "raman_active": true, "kinetic_energy": "O 91%"}, {"frequency_cm-1": 278, "symmetry": "B2 (∥ b)", "relative_intensity": 13, "raman_active": true, "kinetic_energy": "Ni 55%, O 40%"}, {"frequency_cm-1": 291, "symmetry": "B2 (∥ b)", "relative_intensity": 11, "raman_active": true, "kinetic_energy": "O 70%, Ni 29%"}, {"frequency_cm-1": 297, "symmetry": "A1 (∥ c)", "relative_intensity": 22, "raman_active": true, "kinetic_energy": "O 60%, Ni 31%", "motion": "stretches Ni–O"}, {"frequency_cm-1": 304, "symmetry": "B2 (∥ b)", "relative_intensity": 0, "raman_active": true, "kinetic_energy": "O 75%"}, {"frequency_cm-1": 304, "symmetry": "A1 (∥ c)", "relative_intensity": 1, "raman_active": true, "kinetic_energy": "O 67%, Ni 33%", "motion": "stretches Ni–O"}, {"frequency_cm-1": 312, "symmetry": "A2", "relative_intensity": null, "raman_active": true, "kinetic_energy": "O 84%, Ni 16%", "motion": "turns O₃ groups"}, {"frequency_cm-1": 325, "symmetry": "B1 (∥ a)", "relative_intensity": 7, "raman_active": true, "kinetic_energy": "O 86%", "motion": "turns O₃ groups"}, {"frequency_cm-1": 339, "symmetry": "A1 (∥ c)", "relative_intensity": 4, "raman_active": true, "kinetic_energy": "O 84%", "motion": "stretches Ni–O"}, {"frequency_cm-1": 344, "symmetry": "A2", "relative_intensity": null, "raman_active": true, "kinetic_energy": "O 97%", "motion": "turns O₃ groups"}, {"frequency_cm-1": 351, "symmetry": "B1 (∥ a)", "relative_intensity": 0, "raman_active": true, "kinetic_energy": "O 95%", "motion": "turns O₃ groups"}, {"frequency_cm-1": 360, "symmetry": "B2 (∥ b)", "relative_intensity": 0, "raman_active": true, "kinetic_energy": "O 94%", "motion": "stretches Ni–O"}, {"frequency_cm-1": 392, "symmetry": "B1 (∥ a)", "relative_intensity": 17, "raman_active": true, "kinetic_energy": "O 70%, Ni 23%", "motion": "stretches Ni–O"}, {"frequency_cm-1": 414, "symmetry": "A2", "relative_intensity": null, "raman_active": true, "kinetic_energy": "O 71%, Ni 18%", "motion": "stretches Ni–O"}, {"frequency_cm-1": 439, "symmetry": "A1 (∥ c)", "relative_intensity": 0, "raman_active": true, "kinetic_energy": "O 99%", "motion": "bends SO₄ groups"}, {"frequency_cm-1": 445, "symmetry": "B2 (∥ b)", "relative_intensity": 0, "raman_active": true, "kinetic_energy": "O 99%", "motion": "bends SO₄ groups"}, {"frequency_cm-1": 514, "symmetry": "B2 (∥ b)", "relative_intensity": 3, "raman_active": true, "kinetic_energy": "O 97%", "motion": "bends O₃ groups"}, {"frequency_cm-1": 515, "symmetry": "B1 (∥ a)", "relative_intensity": 2, "raman_active": true, "kinetic_energy": "O 94%", "motion": "bends SO₄ groups"}, {"frequency_cm-1": 516, "symmetry": "A2", "relative_intensity": null, "raman_active": true, "kinetic_energy": "O 93%", "motion": "bends SO₄ groups"}, {"frequency_cm-1": 525, "symmetry": "A1 (∥ c)", "relative_intensity": 0, "raman_active": true, "kinetic_energy": "O 99%", "motion": "bends O₃ groups"}, {"frequency_cm-1": 576, "symmetry": "A1 (∥ c)", "relative_intensity": 6, "raman_active": true, "kinetic_energy": "O 70%, S 29%", "motion": "bends SO₄ groups"}, {"frequency_cm-1": 577, "symmetry": "B2 (∥ b)", "relative_intensity": 0, "raman_active": true, "kinetic_energy": "O 69%, S 29%", "motion": "bends SO₄ groups"}, {"frequency_cm-1": 635, "symmetry": "B2 (∥ b)", "relative_intensity": 10, "raman_active": true, "kinetic_energy": "O 78%, S 21%", "motion": "bends SO₄ groups"}, {"frequency_cm-1": 640, "symmetry": "A1 (∥ c)", "relative_intensity": 0, "raman_active": true, "kinetic_energy": "O 76%, S 22%", "motion": "bends SO₄ groups"}, {"frequency_cm-1": 669, "symmetry": "B1 (∥ a)", "relative_intensity": 10, "raman_active": true, "kinetic_energy": "O 79%, S 19%", "motion": "bends SO₄ groups"}, {"frequency_cm-1": 669, "symmetry": "A2", "relative_intensity": null, "raman_active": true, "kinetic_energy": "O 85%", "motion": "bends SO₄ groups"}, {"frequency_cm-1": 686, "symmetry": "B1 (∥ a)", "relative_intensity": 18, "raman_active": true, "kinetic_energy": "O 99%", "motion": "stretches O–O antisymmetrically"}, {"frequency_cm-1": 710, "symmetry": "A2", "relative_intensity": null, "raman_active": true, "kinetic_energy": "O 99%", "motion": "stretches O–O antisymmetrically"}, {"frequency_cm-1": 878, "symmetry": "A1 (∥ c)", "relative_intensity": 10, "raman_active": true, "kinetic_energy": "O 95%", "motion": "stretches O–O symmetrically"}, {"frequency_cm-1": 884, "symmetry": "B2 (∥ b)", "relative_intensity": 9, "raman_active": true, "kinetic_energy": "O 99%", "motion": "stretches O–O symmetrically"}, {"frequency_cm-1": 916, "symmetry": "A1 (∥ c)", "relative_intensity": 8, "raman_active": true, "kinetic_energy": "O 77%, S 23%", "motion": "stretches S–O"}, {"frequency_cm-1": 925, "symmetry": "B2 (∥ b)", "relative_intensity": 53, "raman_active": true, "kinetic_energy": "O 77%, S 22%", "motion": "stretches S–O"}, {"frequency_cm-1": 1043, "symmetry": "A1 (∥ c)", "relative_intensity": 17, "raman_active": true, "kinetic_energy": "O 87%", "motion": "stretches S–O"}, {"frequency_cm-1": 1059, "symmetry": "B2 (∥ b)", "relative_intensity": 35, "raman_active": true, "kinetic_energy": "O 82%, S 18%", "motion": "stretches S–O"}, {"frequency_cm-1": 1131, "symmetry": "B1 (∥ a)", "relative_intensity": 100, "raman_active": true, "kinetic_energy": "O 58%, S 42%", "motion": "stretches S–O antisymmetrically"}, {"frequency_cm-1": 1186, "symmetry": "A2", "relative_intensity": null, "raman_active": true, "kinetic_energy": "O 56%, S 44%", "motion": "stretches S–O antisymmetrically"}, {"frequency_cm-1": 1191, "symmetry": "B2 (∥ b)", "relative_intensity": 30, "raman_active": true, "kinetic_energy": "O 58%, S 42%", "motion": "stretches S–O antisymmetrically"}, {"frequency_cm-1": 1195, "symmetry": "A1 (∥ c)", "relative_intensity": 34, "raman_active": true, "kinetic_energy": "O 58%, S 42%", "motion": "stretches S–O antisymmetrically"}]}, "ground_state": {"method": "r²SCAN+U", "program": "dft", "energy_above_hull_meV_per_atom": 243, "magnetic_order": "antiferromagnetic"}, "notes_on_the_results": {"notes": ["The Born charges, as means over directions and each element's atoms, are 2.31 for Ni, 4.04 for S and −1.24 for O. A line's dipole needn't follow from the mean Born charges, since their principal values run from 1.87 to 2.70 for Ni and from −3.15 to 0.96 for O."]}, "run_times": {"this_property": ["r²SCAN+U finite-difference Γ-point phonons with their ground state (40 atoms, 48 k-points, spin-polarised): 41 min on 16 vCPUs (AMD EPYC).", "r²SCAN+U single point with Berry-phase polarisation, 69 runs (40 atoms, 4×4×4 k-mesh, spin-polarised): 35 s to 1.8 min each on 16 vCPUs, summing to 94 min.", "HSE06 single point (40 atoms, 16 k-points, spin-polarised): 97 s on 16 vCPUs (AMD EPYC).", "HSE06 DFPT permittivity and Born charges with their ground state (40 atoms, 16 k-points, further k-points of its own for the field's response, spin-polarised): 8.8 min on 32 vCPUs (AMD EPYC).", "Together these used 41 vCPU-hours."]}}